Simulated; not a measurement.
{"step": "CH3N(CH3)CCH* → N(CH3)2* + CHC*", "face": "NiAl(110)", "about": "Part of a network of reactions for the thermal atomic layer deposition of NiAl on itself. The slab was cut from the crystal at rev-vdW-DF2's lattice (a = 2.881 Å), and is 6.2 Å thick, with its lowest 50% of atoms held and Al and Ni outermost. In rev-vdW-DF2 it had the lowest surface energy of 8 endings of 5 low-index faces that aren't polar, each in its smallest cell, at chemical potentials midway between those of the film's equilibria with its two neighbouring solids. In rev-vdW-DF2's tests of this slab with Cl, CO and an adatom, a finer k-mesh than the energies' moved an energy of adsorption by up to 0.02 eV (1.2%), a wider cell (where the site was the same) by 0.01 eV (1.1%), and more held layers by 0.04 eV (2.9%), where the percentages are of those energies' mean size.", "method": "Plane-wave PAW DFT in our DFT code. rev-vdW-DF2 made the structures and vibrations, from starts that learned potentials proposed, and r²SCAN+rVV10, optB88-vdW and RPBE are single points on those structures. optB88-vdW is close kin to rev-vdW-DF2, so their agreement shows little, and RPBE has no dispersion, so it binds large fragments too weakly. A star marks what is adsorbed. Each fragment is alone in its cell on a clean face, where a film that grows is crowded and rough. Energies are electronic, with no zero-point energy unless they say so. The slab is Al32Ni32, with its lowest 32 atoms held, in a cell of 0.94 nm² by 22.5 Å, with a dipole correction. Its k-mesh is 2×2 shifted for structures and 3×3 for energies, which are extrapolated from a Gaussian smearing of 0.2 eV. Each energy had a search for lower electronic states. rev-vdW-DF2's also tested for a magnet, and the other methods have spin only where it found one. Wavenumbers are with the slab held still, so by the reduced mass the stretch of a bond to one of its atoms is too low, by up to about half where that atom is much the lighter. Reactants and products are each at their lowest found, and apart, from runs that aren't among those timed here. Free molecules and solids were relaxed in rev-vdW-DF2 too, in cells and meshes of their own, and each method has one cutoff for them and the slab. Atoms count as bonded within 1.22 times the sum of their covalent radii plus 0.1 Å, and hollows of different stacking aren't told apart.", "search": "The learned potential PET-MAD began 18 scans and 40 guesses with the bonds half made, and refined the lowest, which it also tried at 24 other places. Another learned potential climbed from 32 copies of the lowest tops. DFT tried 2 of the lowest paths, and a lower one may exist. Moves between sites and conformers are taken to be faster than the step. One calculator jumped between all these structures, which is the likely cause of any warning on its trajectory's energy.", "known_errors": ["Against 15 barriers of small molecules on Ru, Rh, Ir and NiAl, derived from measurements (three are those of functionals that match molecular beams, one of them RPBE), the mean absolute error was 0.41 eV (46% of the mean size) in rev-vdW-DF2, 0.50 (55%) in r²SCAN+rVV10, 0.35 (39%) in optB88-vdW and 0.16 (18%) in RPBE. On average rev-vdW-DF2 put the 7 from the gas 0.56 eV (77%) too low, the 5 splittings on the surface 0.29 eV (31%) too low and the 3 recombinations 0.28 eV (22%) too high. In rev-vdW-DF2, 29 differences between them of over 0.2 eV (0.87 on average) were 58% off, and 86% had the right sign. So rev-vdW-DF2 missed our pass mark (0.2 eV and 25%, with differences under 50% off and 85% right in sign). RPBE met it. Trends between faces are barely tested. No measured case had a halogen, a precursor or a large ligand, or was on Mo or a silicide.", "A random 162 steps were searched again on PET-MAD alone, about three times as hard and from another seed. In rev-vdW-DF2 its top was over 0.1 eV lower (about 14% of a typical barrier) in 24, and that much higher in 11. Only 10 of the lower ones were converged saddles that lead to the products, and those were at most 0.5 eV lower.", "As a test of the program alone, VASP made r²SCAN+rVV10 single points on the same structures for 1099 steps of smaller fragments without spin. Its barriers differed from our DFT code's by a mean 0.004 eV (0.6% of their mean size), and by at most 0.03."], "outcome": "The top is a saddle that was converged on DFT's forces, with a negative curvature along its mode. DFT relaxations from its two sides gave the structures before and after it. Those could stop at 0.05 eV/Å, so either may be a shelf and no true minimum.", "top_above_the_reactants_eV": {"rev-vdW-DF2": 0.75, "r²SCAN+rVV10": 0.78, "optB88-vdW": 0.7, "RPBE": 0.89, "range": "0.19 eV, 24% of their mean size (0.08 eV without RPBE)"}, "top_above_the_free_molecule_eV": {"rev-vdW-DF2": -1.69, "r²SCAN+rVV10": -1.95, "optB88-vdW": -1.71, "RPBE": -0.47, "range": "1.48 eV, 102% of their mean size (0.26 eV without RPBE)", "signs": "agree"}, "reaction_energy_eV": {"rev-vdW-DF2": 0.28, "r²SCAN+rVV10": 0.24, "optB88-vdW": 0.2, "RPBE": 0.57, "range": "0.37 eV, 115% of their mean size (0.08 eV without RPBE)", "signs": "agree"}, "rates": {"about": "By transition-state theory, at kT/h over the highest in free energy of the top and the two sides, with no tunnelling, diffusion or count of equivalent paths. Where two fragments meet, a constant is per site, and is to be multiplied by both coverages. The adsorbate's atoms vibrate harmonically on a rigid slab, with imaginary modes and those under 50 cm⁻¹ raised to that, which understates the entropy of what is loosely bound.", "°C": [200, 300, 400], "forward": {"rev-vdW-DF2_zero_point_change_to_the_top_eV": -0.12, "rev-vdW-DF2_prefactor_over_the_top_at_300_°C_per_s": "4.5e+12", "log10_rate_constant_per_s": {"rev-vdW-DF2": [5.8, 7.1, 8.0], "r²SCAN+rVV10": [5.5, 6.8, 7.7], "optB88-vdW": [6.4, 7.5, 8.4], "RPBE": [4.4, 5.9, 7.0], "range": [2.0, 1.6, 1.4], "range_without_RPBE": [0.9, 0.7, 0.7]}}, "backward": {"rev-vdW-DF2_zero_point_change_to_the_top_eV": -0.04, "rev-vdW-DF2_prefactor_over_the_top_at_300_°C_per_s": "2.7e+13", "log10_rate_constant_per_s": {"rev-vdW-DF2": [8.8, 9.6, 10.2], "r²SCAN+rVV10": [8.0, 9.0, 9.7], "optB88-vdW": [8.5, 9.4, 10.0], "RPBE": [10.4, 11.0, 11.4], "range": [2.4, 2.0, 1.7], "range_without_RPBE": [0.8, 0.6, 0.5]}}, "from_the_gas": {"about": "Of an ideal gas that is trapped at every collision, and then either leaves or takes this step, on 15 sites a nm².", "collisions_per_site_and_s_at_10_Pa": [9700.0, 8800.0, 8100.0], "log10_chance_per_collision": {"rev-vdW-DF2": [0.0, 0.0, 0.0], "r²SCAN+rVV10": [0.0, 0.0, 0.0], "optB88-vdW": [0.0, 0.0, 0.0], "RPBE": [-0.3, -0.9, -1.4], "range": [0.3, 0.9, 1.4], "range_without_RPBE": [0.0, 0.0, 0.0]}}}, "in_rev-vdW-DF2": {"apart": {"CH3N(CH3)CCH*": "C to 1 Al and 2 Ni; C to 1 Al and 1 Ni", "N(CH3)2*": "N to 2 Al", "CHC*": "C to 1 Al and 2 Ni (×2)"}, "along_the_path": {"before": {"eV_against_the_top_on_the_structures_mesh": -0.71, "parting_C3–N4_Å": 1.49, "bonded": "C to 1 Al and 1 Ni; C to 1 Al and 2 Ni; N to 1 Al"}, "top": {"eV_against_the_top_on_the_structures_mesh": 0.0, "parting_C3–N4_Å": 2.4, "bonded": "C to 1 Al and 1 Ni; C to 2 Al and 2 Ni; N to 1 Al"}, "after": {"eV_against_the_top_on_the_structures_mesh": -0.3, "parting_C3–N4_Å": 3.26, "bonded": "C to 1 Al and 1 Ni; C to 2 Al and 2 Ni; N to 1 Al and 1 Ni"}}, "at_the_top": {"bonds_to_the_slab_Å": {"C1–Ni(s)": [2.06], "C1–Al(s)": [2.07], "C3–Ni(s)": [1.86, 2.07], "C3–Al(s)": [2.26, 2.32], "N4–Al(s)": [1.89]}, "own_bonds_Å": {"C1–C3": 1.34, "N4–C5": 1.44, "N4–C9": 1.45}, "bader_charge_e": -1.81, "bader_charges_e": {"C1": -0.68, "C3": -0.66, "N4": -1.23, "C5": 0.35, "C9": 0.35}, "work_function_eV": {"clean": 4.89, "with_it": 4.22}, "d_band_centre_of_the_bonded_atoms_when_clean_eV": -1.53, "largest_move_of_a_slab_atom_Å": 0.34, "wavenumbers_cm-1": "91i 51 77 113 157 203 242 259 279 294 333 429 446 503 649 845 934 1028 1053 1092 1152 1211 1377 1391 1391 1401 1411 1423 1442 2848 2865 2892 2908 2945 2954 3088", "structure_Å": "C1 0.00 0.00 1.50; H2 0.12 0.45 2.48; C3 0.19 -1.24 1.01; N4 1.93 -2.35 2.23; C5 2.62 -1.38 3.05; H6 3.39 -1.85 3.68; H7 3.12 -0.61 2.43; H8 1.90 -0.86 3.72; C9 1.24 -3.33 3.03; H10 0.53 -3.91 2.42; H11 0.66 -2.84 3.84; H12 1.94 -4.05 3.50; Al(s) -1.47 0.07 0.04; Ni(s) 1.30 0.12 -0.09; Al(s) 2.00 -2.40 0.33; Ni(s) -0.61 -2.49 -0.12"}}, "notes": ["No barrier was sought between the gas and its adsorbed state."], "run_times": ["a search for a fragment's poses with the learned potential PET-MAD (76 atoms): 586 s on 16 vCPUs (AMD EPYC).", "a search for a step's saddles with the learned potential PET-MAD (76 atoms): 554 s on 16 vCPUs (AMD EPYC).", "rev-vdW-DF2 search for a saddle and its ends in our DFT code, with the learned potential PET-MAD choosing the steps (76 atoms): 375 s on 16 vCPUs (AMD EPYC).", "rev-vdW-DF2 relaxation of a slab in our DFT code (64 atoms): 23 s on 16 vCPUs (AMD EPYC).", "rev-vdW-DF2 single point on a slab in our DFT code, with a search for lower electronic states, 3 runs (64 to 76 atoms): 11 to 189 s each on 16 vCPUs (AMD EPYC).", "r²SCAN+rVV10 single point on a slab in our DFT code, with a search for lower electronic states, 2 runs (64 to 76 atoms): 71 to 275 s each on 16 vCPUs (AMD EPYC, Intel Xeon).", "optB88-vdW single point on a slab in our DFT code, with a search for lower electronic states, 2 runs (64 to 76 atoms): 18 to 67 s each on 16 vCPUs (AMD EPYC, Intel Xeon).", "RPBE single point on a slab in our DFT code, with a search for lower electronic states, 2 runs (64 to 76 atoms): 17 to 52 s each on 16 vCPUs (AMD EPYC, Intel Xeon).", "searches for saddles and their ends with a learned potential, and not DFT (76 atoms): 18 s on one shared H100.", "rev-vdW-DF2 force constants of an adsorbate by finite differences in our DFT code, 2 runs (76 atoms): 475 to 500 s each on 16 vCPUs (AMD EPYC, Intel Xeon)."]}